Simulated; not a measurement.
{"formula": "Sc4CuAg", "space_group": "F-43m", "property": "optical response and colour of a metal", "method": {"name": "r²SCAN", "program": "dft", "known_error": "In our tests on 21 metals, its reflectance near 633 nm missed the measured one by 4 percentage points in the median, but by 19 to 28 in copper, TiN and AuAl₂, and in an earlier test by 38 in VN."}, "notes": ["The spectrum is that of independent particles, without local fields or spin–orbit coupling. The free electrons' damping isn't calculated, but taken as 0.1 eV. The transitions between bands are smeared by 0.1 eV, and their lifetimes, which would smooth peaks and dips, are left out.", "A reflectance is a flat surface's at normal incidence, and the colour is that of its mirror reflection in daylight. They and ε are means over polarisations. The film is free-standing and has that mean ε, and the sunlight is AM1.5G. The sphere is far smaller than the wavelength, and a value for a range is a mean over photon energy.", "The lowest plasmon is taken as the first energy at which ε₁ rises through zero with an ε₂ under 2, or under 5 if that zero is sharp. The strongest peak of energy loss can lie far higher. Over 8 eV ε₁ often grazes zero, so the plasmon can be many eV wide, and another zero could have counted. Its energy hasn't been tested against measurement."], "values": {"unscreened_plasma_energy_of_free_electrons_eV": 1.26, "lowest_plasmon_eV": 12.2, "interband_onset_eV": null, "reflectance_percent": {"450 nm": 49, "550 nm": 62, "633 nm": 57, "650 nm": 57}, "permittivity_at_633_nm": {"ε1": -1.4, "ε2": 23}, "interband_ε2": {"0.5 eV": 69, "0.75 eV": 41, "1 eV": 32, "1.25 eV": 32, "1.5 eV": 21, "2 eV": 23, "3 eV": 9.3, "5 eV": 4.9}, "plasmonic_quality_−ε1/ε2_at_633_nm": 0.06, "colour_CIELAB": {"L*": 81, "a*": -5, "b*": 10, "C*": 11}, "sunlight_absorbed_by_an_opaque_piece_percent": 44, "daylight_through_a_10_nm_film_percent": 25, "absorption_of_a_small_sphere_in_water_um2_per_um3": {"400 to 700 nm": 21, "700 to 1350 nm": 5.3}, "mean_interband_ε2_from_800_to_2500_nm": 36}, "structure": {"cell": {"a": 12.537}, "sites": [["Sc", "16e", 0.111, 0.111, 0.111], ["Sc", "24f", 0.314, 0, 0], ["Sc", "24g", 0.5643, 0.25, 0.25], ["Cu", "16e", 0.8998, 0.8998, 0.8998], ["Ag", "16e", 0.3337, 0.3337, 0.3337]], "relaxed_in": "r²SCAN", "starting_structure": "a guess, made by putting other elements into another crystal's structure, and relaxing or resizing it with learned potentials"}, "ground_state": {"method": "r²SCAN", "program": "dft", "energy_above_hull_meV_per_atom": 0, "magnetic_order": "none"}, "notes_on_the_results": {"notes": ["The mean ε₁ first rises through zero at 1.46 eV, but with an ε₂ of 22 that is too damped to count as a plasmon. The lowest zero that is sharp, or has little loss, is the plasmon at 12.20 eV.", "Up to 8 eV, the mean ε₂ of the transitions between bands has local peaks of 6.1 at 5.6 eV and 5.9 at 6.8 eV. It is already over 1 at 0.3 eV, the lowest energy that is looked at, so no onset is given. A clear window, in which it stays under 1 just above the plasmon, is looked for only where the plasmon lies under 5 eV.", "Between 0.5 and 5 eV, a small sphere of it in water absorbs with its most prominent peak at 4.96 eV, where its cross-section for each volume is 82 μm² per μm³ and ε is −0.80 + 5.0i. The sphere's plasmon needs ε₁ near −3.5 and a small ε₂."]}, "run_times": {"this_property": ["r²SCAN single point with independent-particle optics (24 atoms, 5×5×5 k-mesh, 385 bands, k·p interpolation between the k-points): 1.9 min on 4 vCPUs (AMD EPYC)."]}}